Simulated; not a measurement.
{"material": "amorphous Al₀.₇Zr₀.₃O₁.₄₁N₀.₁₆ on GaN", "family": "amorphous insulators on GaN and silicon carbide", "design": {"channel": "GaN", "host": "Al", "guest": "Zr", "share": 0.3, "nitrogen": 0.1}, "what": "one periodic stack of amorphous Al₀.₇Zr₀.₃O₁.₄₁N₀.₁₆ and GaN(0001), with two interfaces", "formula": "Al32Ga120Zr14H18N128O73", "method": "Quenched from the melt with the learned potential PET-MAD, and partly relaxed in r²SCAN with the channel's inner planes held. The barriers use this stack's line-up, HSE06 edges for the channel, and dielectric-dependent PBE0 edges for the vibrating glass. The channel is two mirrored halves, whose backs are capped with hydrogen and face each other across a gap.", "check_against_measurements": {"summary": "Barriers for holes were compared with 18 photoemission values from three groups, mostly of simple oxides on GaN. A change of insulator within one group's values was 0.63 eV off, against 1.03 eV for predicting no change, but among the metal oxides alone it was hardly better than predicting no change. Barriers for electrons failed the same check (1.6 eV off, no better than no change), and oxynitrides, the interface's own dipole and the other properties are unchecked.", "properties": {"barrier for holes": {"bar": "missed, with an error in a change of 0.63 eV, where 0.5 was allowed and predicting no change gives 1.03", "least_change_taken_as_resolved": "0.65 eV"}}, "failed": {"barrier for electrons": "an error in a change of 1.63 eV, against a bar of 0.50 and 1.60 for predicting no change"}}, "known_limit": "Against 12 measured cases on GaN and SiC, ten of this method's conduction edges were within about 0.8 eV, as often high as low. MgO's was about 3 eV too low, and that of an oxide of Al and Ti 1.5 eV too high. So a change in the barrier for electrons between insulators was no better than predicting none.", "caveats": ["By our own rule, a cell is partly crystallised if its cations' strongest Bragg peak is over half a perfect crystal's. Glassy ones have 0.15 to 0.4 of it, and some lie between.", "The hybrid's gaps of these glasses can miss those of real films by about 2 eV either way. Silica's is 9.9 eV against a measured 8.9 (Afanas'ev and Stesmans, 2000), and MgO's barriers on GaN are 2.3 eV for holes and 0.1 for electrons, against a measured 1.2 and 2.8 (Supardan and colleagues, 2019)."], "against_photoemission": "This very pair wasn't compared. In the check's Al₂O₃ on GaN, the insulator's conduction edge over the channel's valence edge is 0.13 eV above the median of 3 series of measurements (whose values span 0.8 eV), and the barrier for holes is within 0.1 eV of the median of 2 series of measurements (whose values span 0.8 eV). Nitrogen moves the valence edge, and this design may miss by another amount.", "quench_ps": 13.8, "partly_crystallised": false, "strongest_bragg_peak_of_the_cations": 0.256, "barriers_ev": {"electrons": 2.121, "holes": 0.742}, "r2scan_gap_at_one_k_point_ev": 1.72, "largest_force_left_ev_angstrom": 0.06, "structure_from_learned_potential": {"lattice_angstrom": [[9.567, 5.524, 0.0], [-9.567, 5.524, 0.0], [0.0, 0.0, 45.812]], "sites_fractional": [["Ga", 0.9989, 0.5004, 0.6134], ["Ga", 0.1624, 0.8308, 0.6115], ["Ga", 0.9979, 0.0013, 0.6115], ["Ga", 0.1649, 0.3315, 0.6112], ["Ga", 0.3328, 0.664, 0.6102], ["Ga", 0.3295, 0.1631, 0.6164], ["Ga", 0.5003, 0.4983, 0.6112], ["Ga", 0.6617, 0.833, 0.6068], ["Ga", 0.4987, 0.0035, 0.6142], ["Ga", 0.6631, 0.3341, 0.6134], ["Ga", 0.8297, 0.6685, 0.6117], ["Ga", 0.8309, 0.1757, 0.6127], ["N", 0.1647, 0.6648, 0.5986], ["N", 0.3296, 0.9991, 0.5995], ["N", 0.1666, 0.1644, 0.5986], ["N", 0.3334, 0.4969, 0.5971], ["N", 0.4947, 0.8363, 0.5975], ["N", 0.4943, 0.3284, 0.5993], ["N", 0.665, 0.6662, 0.5965], ["N", 0.8307, 0.0062, 0.5986], ["N", 0.6648, 0.1701, 0.5985], ["N", 0.8323, 0.5005, 0.5991], ["N", 0.9963, 0.8337, 0.598], ["N", 0.9987, 0.3354, 0.5985], ["Ga", 0.1659, 0.6661, 0.5557], ["Ga", 0.3333, 0.0007, 0.5566], ["Ga", 0.168, 0.1665, 0.5561], ["Ga", 0.3336, 0.4992, 0.5551], ["Ga", 0.4982, 0.8344, 0.5551], ["Ga", 0.4987, 0.3316, 0.5564], ["Ga", 0.6666, 0.6656, 0.5546], ["Ga", 0.8342, 0.0022, 0.5555], ["Ga", 0.6663, 0.1671, 0.556], ["Ga", 0.8331, 0.4994, 0.5562], ["Ga", 0.9994, 0.8333, 0.5555], ["Ga", 0.9998, 0.3337, 0.5558], ["N", 0.0, 0.5, 0.5418], ["N", 0.1667, 0.8333, 0.5418], ["N", 0.0, 0.0, 0.5418], ["N", 0.1667, 0.3333, 0.5418], ["N", 0.3333, 0.6667, 0.5418], ["N", 0.3333, 0.1667, 0.5418], ["N", 0.5, 0.5, 0.5418], ["N", 0.6667, 0.8333, 0.5418], ["N", 0.5, 0.0, 0.5418], ["N", 0.6667, 0.3333, 0.5418], ["N", 0.8333, 0.6667, 0.5418], ["N", 0.8333, 0.1667, 0.5418], ["Ga", 0.0, 0.5, 0.4991], ["Ga", 0.1667, 0.8333, 0.4991], ["Ga", 0.0, 0.0, 0.4991], ["Ga", 0.1667, 0.3333, 0.4991], ["Ga", 0.3333, 0.6667, 0.4991], ["Ga", 0.3333, 0.1667, 0.4991], ["Ga", 0.5, 0.5, 0.4991], ["Ga", 0.6667, 0.8333, 0.4991], ["Ga", 0.5, 0.0, 0.4991], ["Ga", 0.6667, 0.3333, 0.4991], ["Ga", 0.8333, 0.6667, 0.4991], ["Ga", 0.8333, 0.1667, 0.4991], ["N", 0.1667, 0.6667, 0.4851], ["N", 0.3333, 1.0, 0.4851], ["N", 0.1667, 0.1667, 0.4851], ["N", 0.3333, 0.5, 0.4851], ["N", 0.5, 0.8333, 0.4851], ["N", 0.5, 0.3333, 0.4851], ["N", 0.6667, 0.6667, 0.4851], ["N", 0.8333, 1.0, 0.4851], ["N", 0.6667, 0.1667, 0.4851], ["N", 0.8333, 0.5, 0.4851], ["N", 0.0, 0.8333, 0.4851], ["N", 1.0, 0.3333, 0.4851], ["Ga", 0.1667, 0.6667, 0.4424], ["Ga", 0.3333, 1.0, 0.4424], ["Ga", 0.1667, 0.1667, 0.4424], ["Ga", 0.3333, 0.5, 0.4424], ["Ga", 0.5, 0.8333, 0.4424], ["Ga", 0.5, 0.3333, 0.4424], ["Ga", 0.6667, 0.6667, 0.4424], ["Ga", 0.8333, 1.0, 0.4424], ["Ga", 0.6667, 0.1667, 0.4424], ["Ga", 0.8333, 0.5, 0.4424], ["Ga", 0.0, 0.8333, 0.4424], ["Ga", 1.0, 0.3333, 0.4424], ["N", 0.0, 0.5, 0.4284], ["N", 0.1667, 0.8333, 0.4284], ["N", 0.0, 0.0, 0.4284], ["N", 0.1667, 0.3333, 0.4284], ["N", 0.3333, 0.6667, 0.4284], ["N", 0.3333, 0.1667, 0.4284], ["N", 0.5, 0.5, 0.4284], ["N", 0.6667, 0.8333, 0.4284], ["N", 0.5, 0.0, 0.4284], ["N", 0.6667, 0.3333, 0.4284], ["N", 0.8333, 0.6667, 0.4284], ["N", 0.8333, 0.1667, 0.4284], ["Ga", 0.0, 0.5, 0.3857], ["Ga", 0.1667, 0.8333, 0.3857], ["Ga", 0.0, 0.0, 0.3857], ["Ga", 0.1667, 0.3333, 0.3857], ["Ga", 0.3333, 0.6667, 0.3857], ["Ga", 0.3333, 0.1667, 0.3857], ["Ga", 0.5, 0.5, 0.3857], ["Ga", 0.6667, 0.8333, 0.3857], ["Ga", 0.5, 0.0, 0.3857], ["Ga", 0.6667, 0.3333, 0.3857], ["Ga", 0.8333, 0.6667, 0.3857], ["Ga", 0.8333, 0.1667, 0.3857], ["N", 0.1667, 0.6667, 0.3717], ["N", 0.3333, 1.0, 0.3717], ["N", 0.1667, 0.1667, 0.3717], ["N", 0.3333, 0.5, 0.3717], ["N", 0.5, 0.8333, 0.3717], ["N", 0.5, 0.3333, 0.3717], ["N", 0.6667, 0.6667, 0.3717], ["N", 0.8333, 1.0, 0.3717], ["N", 0.6667, 0.1667, 0.3717], ["N", 0.8333, 0.5, 0.3717], ["N", 0.0, 0.8333, 0.3717], ["N", 1.0, 0.3333, 0.3717], ["H", 0.3333, 1.0, 0.3494], ["H", 0.1667, 0.1667, 0.3494], ["H", 0.3333, 0.5, 0.3494], ["H", 0.5, 0.8333, 0.3494], ["H", 0.6667, 0.6667, 0.3494], ["H", 0.6667, 0.1667, 0.3494], ["H", 0.8333, 0.5, 0.3494], ["H", 0.0, 0.8333, 0.3494], ["H", 1.0, 0.3333, 0.3494], ["Ga", 0.0015, 0.492, 0.9979], ["Ga", 0.1703, 0.8326, 0.0021], ["Ga", 0.0047, 0.9998, 0.0009], ["Ga", 0.163, 0.3266, 0.9993], ["Ga", 0.3369, 0.6653, 0.9999], ["Ga", 0.3338, 0.168, 0.9996], ["Ga", 0.5089, 0.4976, 0.9987], ["Ga", 0.6647, 0.8263, 0.9998], ["Ga", 0.5056, 0.9977, 0.0011], ["Ga", 0.6685, 0.3272, 0.0004], ["Ga", 0.8416, 0.6707, 0.0014], ["Ga", 0.8336, 0.1631, 0.0016], ["N", 0.1663, 0.6602, 0.0133], ["N", 0.3384, 0.0021, 0.013], ["N", 0.1693, 0.1668, 0.0149], ["N", 0.3365, 0.4954, 0.0112], ["N", 0.5009, 0.8291, 0.0149], ["N", 0.5028, 0.3307, 0.0139], ["N", 0.6705, 0.664, 0.0145], ["N", 0.833, 0.9942, 0.0131], ["N", 0.6685, 0.1637, 0.0157], ["N", 0.8376, 0.4983, 0.0119], ["N", 0.0054, 0.8345, 0.0158], ["N", 0.0012, 0.3314, 0.0145], ["Ga", 0.1662, 0.665, 0.0564], ["Ga", 0.3345, 0.0011, 0.0564], ["Ga", 0.1672, 0.1669, 0.057], ["Ga", 0.334, 0.4991, 0.0556], ["Ga", 0.5003, 0.8328, 0.057], ["Ga", 0.5003, 0.3332, 0.0565], ["Ga", 0.6668, 0.6663, 0.0567], ["Ga", 0.833, 0.9988, 0.0564], ["Ga", 0.6668, 0.1664, 0.0574], ["Ga", 0.8343, 0.4996, 0.056], ["Ga", 0.0006, 0.8338, 0.0575], ["Ga", 0.0005, 0.3337, 0.0568], ["N", 0.0, 0.5, 0.0707], ["N", 0.1667, 0.8333, 0.0707], ["N", 0.0, 0.0, 0.0707], ["N", 0.1667, 0.3333, 0.0707], ["N", 0.3333, 0.6667, 0.0707], ["N", 0.3333, 0.1667, 0.0707], ["N", 0.5, 0.5, 0.0707], ["N", 0.6667, 0.8333, 0.0707], ["N", 0.5, 0.0, 0.0707], ["N", 0.6667, 0.3333, 0.0707], ["N", 0.8333, 0.6667, 0.0707], ["N", 0.8333, 0.1667, 0.0707], ["Ga", 0.0, 0.5, 0.1134], ["Ga", 0.1667, 0.8333, 0.1134], ["Ga", 0.0, 0.0, 0.1134], ["Ga", 0.1667, 0.3333, 0.1134], ["Ga", 0.3333, 0.6667, 0.1134], ["Ga", 0.3333, 0.1667, 0.1134], ["Ga", 0.5, 0.5, 0.1134], ["Ga", 0.6667, 0.8333, 0.1134], ["Ga", 0.5, 0.0, 0.1134], ["Ga", 0.6667, 0.3333, 0.1134], ["Ga", 0.8333, 0.6667, 0.1134], ["Ga", 0.8333, 0.1667, 0.1134], ["N", 0.1667, 0.6667, 0.1274], ["N", 0.3333, 1.0, 0.1274], ["N", 0.1667, 0.1667, 0.1274], ["N", 0.3333, 0.5, 0.1274], ["N", 0.5, 0.8333, 0.1274], ["N", 0.5, 0.3333, 0.1274], ["N", 0.6667, 0.6667, 0.1274], ["N", 0.8333, 1.0, 0.1274], ["N", 0.6667, 0.1667, 0.1274], ["N", 0.8333, 0.5, 0.1274], ["N", 0.0, 0.8333, 0.1274], ["N", 1.0, 0.3333, 0.1274], ["Ga", 0.1667, 0.6667, 0.1701], ["Ga", 0.3333, 1.0, 0.1701], ["Ga", 0.1667, 0.1667, 0.1701], ["Ga", 0.3333, 0.5, 0.1701], ["Ga", 0.5, 0.8333, 0.1701], ["Ga", 0.5, 0.3333, 0.1701], ["Ga", 0.6667, 0.6667, 0.1701], ["Ga", 0.8333, 1.0, 0.1701], ["Ga", 0.6667, 0.1667, 0.1701], ["Ga", 0.8333, 0.5, 0.1701], ["Ga", 0.0, 0.8333, 0.1701], ["Ga", 1.0, 0.3333, 0.1701], ["N", 0.0, 0.5, 0.184], ["N", 0.1667, 0.8333, 0.184], ["N", 0.0, 0.0, 0.184], ["N", 0.1667, 0.3333, 0.184], ["N", 0.3333, 0.6667, 0.184], ["N", 0.3333, 0.1667, 0.184], ["N", 0.5, 0.5, 0.184], ["N", 0.6667, 0.8333, 0.184], ["N", 0.5, 0.0, 0.184], ["N", 0.6667, 0.3333, 0.184], ["N", 0.8333, 0.6667, 0.184], ["N", 0.8333, 0.1667, 0.184], ["Ga", 0.0, 0.5, 0.2268], ["Ga", 0.1667, 0.8333, 0.2268], ["Ga", 0.0, 0.0, 0.2268], ["Ga", 0.1667, 0.3333, 0.2268], ["Ga", 0.3333, 0.6667, 0.2268], ["Ga", 0.3333, 0.1667, 0.2268], ["Ga", 0.5, 0.5, 0.2268], ["Ga", 0.6667, 0.8333, 0.2268], ["Ga", 0.5, 0.0, 0.2268], ["Ga", 0.6667, 0.3333, 0.2268], ["Ga", 0.8333, 0.6667, 0.2268], ["Ga", 0.8333, 0.1667, 0.2268], ["N", 0.1667, 0.6667, 0.2407], ["N", 0.3333, 1.0, 0.2407], ["N", 0.1667, 0.1667, 0.2407], ["N", 0.3333, 0.5, 0.2407], ["N", 0.5, 0.8333, 0.2407], ["N", 0.5, 0.3333, 0.2407], ["N", 0.6667, 0.6667, 0.2407], ["N", 0.8333, 1.0, 0.2407], ["N", 0.6667, 0.1667, 0.2407], ["N", 0.8333, 0.5, 0.2407], ["N", 0.0, 0.8333, 0.2407], ["N", 1.0, 0.3333, 0.2407], ["H", 0.3333, 1.0, 0.263], ["H", 0.1667, 0.1667, 0.263], ["H", 0.3333, 0.5, 0.263], ["H", 0.5, 0.8333, 0.263], ["H", 0.6667, 0.6667, 0.263], ["H", 0.6667, 0.1667, 0.263], ["H", 0.8333, 0.5, 0.263], ["H", 0.0, 0.8333, 0.263], ["H", 1.0, 0.3333, 0.263], ["O", 0.3457, 0.9966, 0.6993], ["O", 0.598, 0.6069, 0.7618], ["O", 0.5765, 0.4683, 0.7058], ["O", 0.6192, 0.242, 0.7049], ["O", 0.1523, 0.8203, 0.9622], ["Al", 0.6777, 0.5047, 0.672], ["O", 0.5069, 0.1289, 0.9189], ["O", 0.2534, 0.8013, 0.7518], ["O", 0.2386, 0.7025, 0.6979], ["O", 0.6625, 0.4607, 0.9078], ["O", 0.8586, 0.717, 0.9616], ["Al", 0.9212, 0.2052, 0.7767], ["N", 0.3193, 0.1525, 0.6592], ["O", 0.7991, 0.2132, 0.9113], ["Al", 0.5709, 0.0822, 0.8369], ["O", 0.9798, 0.1202, 0.7487], ["Zr", 0.8071, 0.9943, 0.6672], ["Al", 0.9626, 0.7678, 0.826], ["Al", 0.6766, 0.8149, 0.8964], ["O", 0.0697, 0.2767, 0.9073], ["Al", 0.4883, 0.1429, 0.6766], ["O", 0.7413, 0.4535, 0.7589], ["O", 0.3833, 0.4766, 0.8104], ["O", 0.6232, 0.7734, 0.96], ["O", 0.7644, 0.9406, 0.8688], ["O", 0.2985, 0.4192, 0.696], ["O", 0.8133, 0.9351, 0.7063], ["O", 0.8237, 0.6603, 0.6524], ["Al", 0.1369, 0.4075, 0.8801], ["Zr", 0.7635, 0.923, 0.8239], ["O", 0.7619, 0.7321, 0.9098], ["O", 0.9735, 0.0023, 0.6515], ["Zr", 0.4708, 0.5606, 0.7278], ["Al", 0.4515, 0.4832, 0.8828], ["O", 0.2631, 0.1424, 0.7975], ["Zr", 0.7721, 0.5643, 0.872], ["Al", 0.0222, 0.8504, 0.9435], ["O", 0.545, 0.2202, 0.831], ["O", 0.6508, 0.8262, 0.6475], ["Al", 0.872, 0.3335, 0.8389], ["O", 0.3319, 0.2051, 0.9593], ["O", 0.0216, 0.4754, 0.9549], ["O", 0.5145, 0.9166, 0.7338], ["Al", 0.508, 0.8345, 0.9423], ["Zr", 0.1727, 0.1809, 0.9317], ["O", 0.5656, 0.5007, 0.9595], ["O", 0.6523, 0.2873, 0.9609], ["O", 0.8387, 0.4411, 0.861], ["O", 0.8273, 0.1795, 0.9621], ["Zr", 0.1472, 0.3155, 0.7331], ["Al", 0.4478, 0.1781, 0.7993], ["Al", 0.975, 0.6956, 0.6739], ["Al", 0.3498, 0.6764, 0.8839], ["Al", 0.6676, 0.1485, 0.9417], ["O", 0.0271, 0.5818, 0.7596], ["Al", 0.1123, 0.9802, 0.7948], ["O", 0.1743, 0.5648, 0.8991], ["O", 0.9518, 0.9228, 0.8147], ["O", 0.1639, 0.3281, 0.6507], ["Al", 0.412, 0.9821, 0.8954], ["O", 0.9595, 0.7678, 0.8637], ["N", 0.919, 0.3621, 0.8006], ["Al", 0.1091, 0.4364, 0.8086], ["O", 0.3485, 0.3392, 0.7468], ["O", 0.5798, 0.5136, 0.8565], ["O", 0.2657, 0.9429, 0.8752], ["Al", 0.2123, 0.6253, 0.7613], ["O", 0.0439, 0.8521, 0.6973], ["N", 0.2462, 0.6274, 0.8006], ["O", 0.365, 0.3324, 0.9073], ["O", 0.6489, 0.937, 0.9159], ["Al", 0.9652, 0.2925, 0.938], ["Al", 0.2957, 0.8082, 0.817], ["Al", 0.6949, 0.6671, 0.9451], ["N", 0.0162, 0.3701, 0.7069], ["O", 0.3712, 0.8143, 0.9121], ["Al", 0.3483, 0.8561, 0.7178], ["O", 0.8003, 0.6208, 0.8209], ["Zr", 0.5644, 0.3407, 0.7409], ["O", 0.5304, 0.7056, 0.6991], ["O", 0.5407, 0.5303, 0.6514], ["O", 0.4983, 0.1521, 0.7629], ["Al", 0.7224, 0.0728, 0.8846], ["O", 0.4957, 0.3532, 0.7883], ["N", 0.5959, 0.7421, 0.8178], ["O", 0.7736, 0.0432, 0.7899], ["O", 0.7607, 0.151, 0.846], ["O", 0.0087, 0.5014, 0.6546], ["N", 0.4685, 0.9671, 0.8058], ["Zr", 0.9911, 0.9773, 0.7236], ["O", 0.8247, 0.1827, 0.6553], ["Zr", 0.182, 0.5204, 0.6804], ["O", 0.0519, 0.3777, 0.8469], ["Al", 0.0979, 0.8663, 0.8875], ["O", 0.3561, 0.7399, 0.8484], ["Al", 0.0914, 0.7642, 0.7668], ["O", 0.5461, 0.0104, 0.8719], ["O", 0.038, 0.0045, 0.9616], ["Al", 0.5131, 0.6697, 0.6628], ["Zr", 0.1631, 0.666, 0.9358], ["O", 0.3512, 0.638, 0.6494], ["O", 0.7994, 0.2343, 0.7531], ["O", 0.5145, 0.0342, 0.653], ["O", 0.5451, 0.9896, 0.9621], ["Al", 0.2439, 0.2623, 0.6741], ["Al", 0.3078, 0.3262, 0.7865], ["O", 0.0474, 0.8968, 0.7595], ["Zr", 0.8417, 0.3466, 0.6864], ["O", 0.5023, 0.6662, 0.8966], ["Al", 0.8695, 0.4143, 0.7674], ["O", 0.0442, 0.736, 0.9154], ["O", 0.3101, 0.4911, 0.8672], ["Zr", 0.6054, 0.558, 0.804], ["O", 0.1319, 0.8157, 0.6516], ["O", 0.1402, 0.1502, 0.704], ["O", 0.0898, 0.9864, 0.912], ["O", 0.1127, 0.2866, 0.96], ["N", 0.1278, 0.3191, 0.782], ["O", 0.3421, 0.6981, 0.9599], ["Al", 0.2038, 0.9645, 0.676], ["O", 0.658, 0.3478, 0.654], ["Al", 0.3999, 0.6394, 0.8216], ["Zr", 0.5213, 0.3169, 0.9326], ["Zr", 0.5984, 0.04, 0.7663], ["O", 0.2787, 0.5434, 0.7402], ["O", 0.8514, 0.5349, 0.693], ["N", 0.1303, 0.8229, 0.8066]]}, "structure_after_r2scan": {"lattice_angstrom": [[9.567, 5.524, 0.0], [-9.567, 5.524, 0.0], [0.0, 0.0, 45.812]], "sites_fractional": [["Ga", 0.0004, 0.5026, 0.6133], ["Ga", 0.1636, 0.834, 0.612], ["Ga", 0.9996, 0.0042, 0.6115], ["Ga", 0.1668, 0.3346, 0.6113], ["Ga", 0.3348, 0.6677, 0.6103], ["Ga", 0.3309, 0.1669, 0.6167], ["Ga", 0.5021, 0.5024, 0.6117], ["Ga", 0.6639, 0.8365, 0.6072], ["Ga", 0.5009, 0.008, 0.6146], ["Ga", 0.6657, 0.3384, 0.6138], ["Ga", 0.8316, 0.672, 0.6121], ["Ga", 0.8327, 0.1789, 0.613], ["N", 0.1664, 0.6682, 0.5989], ["N", 0.3309, 0.0021, 0.5997], ["N", 0.1682, 0.1675, 0.5986], ["N", 0.3355, 0.5005, 0.5972], ["N", 0.497, 0.8402, 0.5977], ["N", 0.4967, 0.3326, 0.5996], ["N", 0.6669, 0.6696, 0.5968], ["N", 0.8324, 0.0091, 0.5985], ["N", 0.667, 0.174, 0.5986], ["N", 0.8345, 0.5045, 0.5992], ["N", 0.9978, 0.8364, 0.598], ["N", 0.0004, 0.3379, 0.5983], ["Ga", 0.1661, 0.6666, 0.5559], ["Ga", 0.3334, 0.0011, 0.5569], ["Ga", 0.1682, 0.1669, 0.5562], ["Ga", 0.3339, 0.4996, 0.5553], ["Ga", 0.4986, 0.835, 0.5554], ["Ga", 0.4989, 0.3322, 0.5567], ["Ga", 0.6668, 0.666, 0.5548], ["Ga", 0.8343, 0.0026, 0.5556], ["Ga", 0.6666, 0.1676, 0.5563], ["Ga", 0.8333, 0.5, 0.5564], ["Ga", 0.9995, 0.8335, 0.5557], ["Ga", 0.9999, 0.3339, 0.5559], ["N", 0.0, 0.5, 0.5418], ["N", 0.1667, 0.8333, 0.5418], ["N", 0.0, 0.0, 0.5418], ["N", 0.1667, 0.3333, 0.5418], ["N", 0.3333, 0.6667, 0.5418], ["N", 0.3333, 0.1667, 0.5418], ["N", 0.5, 0.5, 0.5418], ["N", 0.6667, 0.8333, 0.5418], ["N", 0.5, 0.0, 0.5418], ["N", 0.6667, 0.3333, 0.5418], ["N", 0.8333, 0.6667, 0.5418], ["N", 0.8333, 0.1667, 0.5418], ["Ga", 0.0, 0.5, 0.4991], ["Ga", 0.1667, 0.8333, 0.4991], ["Ga", 0.0, 0.0, 0.4991], ["Ga", 0.1667, 0.3333, 0.4991], ["Ga", 0.3333, 0.6667, 0.4991], ["Ga", 0.3333, 0.1667, 0.4991], ["Ga", 0.5, 0.5, 0.4991], ["Ga", 0.6667, 0.8333, 0.4991], ["Ga", 0.5, 0.0, 0.4991], ["Ga", 0.6667, 0.3333, 0.4991], ["Ga", 0.8333, 0.6667, 0.4991], ["Ga", 0.8333, 0.1667, 0.4991], ["N", 0.1667, 0.6667, 0.4851], ["N", 0.3333, 1.0, 0.4851], ["N", 0.1667, 0.1667, 0.4851], ["N", 0.3333, 0.5, 0.4851], ["N", 0.5, 0.8333, 0.4851], ["N", 0.5, 0.3333, 0.4851], ["N", 0.6667, 0.6667, 0.4851], ["N", 0.8333, 1.0, 0.4851], ["N", 0.6667, 0.1667, 0.4851], ["N", 0.8333, 0.5, 0.4851], ["N", 0.0, 0.8333, 0.4851], ["N", 1.0, 0.3333, 0.4851], ["Ga", 0.1667, 0.6667, 0.4424], ["Ga", 0.3333, 1.0, 0.4424], ["Ga", 0.1667, 0.1667, 0.4424], ["Ga", 0.3333, 0.5, 0.4424], ["Ga", 0.5, 0.8333, 0.4424], ["Ga", 0.5, 0.3333, 0.4424], ["Ga", 0.6667, 0.6667, 0.4424], ["Ga", 0.8333, 1.0, 0.4424], ["Ga", 0.6667, 0.1667, 0.4424], ["Ga", 0.8333, 0.5, 0.4424], ["Ga", 0.0, 0.8333, 0.4424], ["Ga", 1.0, 0.3333, 0.4424], ["N", 0.0, 0.5, 0.4284], ["N", 0.1667, 0.8333, 0.4284], ["N", 0.0, 0.0, 0.4284], ["N", 0.1667, 0.3333, 0.4284], ["N", 0.3333, 0.6667, 0.4284], ["N", 0.3333, 0.1667, 0.4284], ["N", 0.5, 0.5, 0.4284], ["N", 0.6667, 0.8333, 0.4284], ["N", 0.5, 0.0, 0.4284], ["N", 0.6667, 0.3333, 0.4284], ["N", 0.8333, 0.6667, 0.4284], ["N", 0.8333, 0.1667, 0.4284], ["Ga", 0.0, 0.5, 0.3857], ["Ga", 0.1667, 0.8333, 0.3857], ["Ga", 0.0, 0.0, 0.3857], ["Ga", 0.1667, 0.3333, 0.3857], ["Ga", 0.3333, 0.6667, 0.3857], ["Ga", 0.3333, 0.1667, 0.3857], ["Ga", 0.5, 0.5, 0.3857], ["Ga", 0.6667, 0.8333, 0.3857], ["Ga", 0.5, 0.0, 0.3857], ["Ga", 0.6667, 0.3333, 0.3857], ["Ga", 0.8333, 0.6667, 0.3857], ["Ga", 0.8333, 0.1667, 0.3857], ["N", 0.1667, 0.6667, 0.3717], ["N", 0.3333, 1.0, 0.3717], ["N", 0.1667, 0.1667, 0.3717], ["N", 0.3333, 0.5, 0.3717], ["N", 0.5, 0.8333, 0.3717], ["N", 0.5, 0.3333, 0.3717], ["N", 0.6667, 0.6667, 0.3717], ["N", 0.8333, 1.0, 0.3717], ["N", 0.6667, 0.1667, 0.3717], ["N", 0.8333, 0.5, 0.3717], ["N", 0.0, 0.8333, 0.3717], ["N", 1.0, 0.3333, 0.3717], ["H", 0.3333, 1.0, 0.3494], ["H", 0.1667, 0.1667, 0.3494], ["H", 0.3333, 0.5, 0.3494], ["H", 0.5, 0.8333, 0.3494], ["H", 0.6667, 0.6667, 0.3494], ["H", 0.6667, 0.1667, 0.3494], ["H", 0.8333, 0.5, 0.3494], ["H", 0.0, 0.8333, 0.3494], ["H", 1.0, 0.3333, 0.3494], ["Ga", 0.0006, 0.4918, 0.998], ["Ga", 0.1677, 0.8314, 0.0019], ["Ga", 0.0023, 0.9984, 0.0008], ["Ga", 0.1607, 0.3252, 0.9995], ["Ga", 0.3352, 0.6649, 0.0001], ["Ga", 0.3316, 0.1666, 0.9999], ["Ga", 0.5065, 0.4965, 0.9988], ["Ga", 0.663, 0.8252, 0.9997], ["Ga", 0.5039, 0.9968, 0.0012], ["Ga", 0.6667, 0.3268, 0.9999], ["Ga", 0.8389, 0.6691, 0.0012], ["Ga", 0.832, 0.1629, 0.0017], ["N", 0.1649, 0.66, 0.0135], ["N", 0.3364, 0.0005, 0.0131], ["N", 0.1672, 0.1653, 0.015], ["N", 0.3346, 0.4945, 0.0114], ["N", 0.5003, 0.8287, 0.015], ["N", 0.5014, 0.3297, 0.0139], ["N", 0.6686, 0.6631, 0.0145], ["N", 0.8311, 0.9936, 0.0131], ["N", 0.6668, 0.1637, 0.0156], ["N", 0.8359, 0.4972, 0.012], ["N", 0.0029, 0.833, 0.0157], ["N", 0.9997, 0.3309, 0.0147], ["Ga", 0.166, 0.665, 0.0564], ["Ga", 0.3341, 0.0008, 0.0564], ["Ga", 0.1669, 0.1668, 0.0569], ["Ga", 0.3337, 0.4989, 0.0556], ["Ga", 0.5003, 0.8328, 0.057], ["Ga", 0.5003, 0.333, 0.0564], ["Ga", 0.6667, 0.6663, 0.0567], ["Ga", 0.8327, 0.9987, 0.0563], ["Ga", 0.6666, 0.1665, 0.0573], ["Ga", 0.8341, 0.4995, 0.0559], ["Ga", 0.0002, 0.8336, 0.0574], ["Ga", 0.0003, 0.3337, 0.0568], ["N", 0.0, 0.5, 0.0707], ["N", 0.1667, 0.8333, 0.0707], ["N", 0.0, 0.0, 0.0707], ["N", 0.1667, 0.3333, 0.0707], ["N", 0.3333, 0.6667, 0.0707], ["N", 0.3333, 0.1667, 0.0707], ["N", 0.5, 0.5, 0.0707], ["N", 0.6667, 0.8333, 0.0707], ["N", 0.5, 0.0, 0.0707], ["N", 0.6667, 0.3333, 0.0707], ["N", 0.8333, 0.6667, 0.0707], ["N", 0.8333, 0.1667, 0.0707], ["Ga", 0.0, 0.5, 0.1134], ["Ga", 0.1667, 0.8333, 0.1134], ["Ga", 0.0, 0.0, 0.1134], ["Ga", 0.1667, 0.3333, 0.1134], ["Ga", 0.3333, 0.6667, 0.1134], ["Ga", 0.3333, 0.1667, 0.1134], ["Ga", 0.5, 0.5, 0.1134], ["Ga", 0.6667, 0.8333, 0.1134], ["Ga", 0.5, 0.0, 0.1134], ["Ga", 0.6667, 0.3333, 0.1134], ["Ga", 0.8333, 0.6667, 0.1134], ["Ga", 0.8333, 0.1667, 0.1134], ["N", 0.1667, 0.6667, 0.1274], ["N", 0.3333, 1.0, 0.1274], ["N", 0.1667, 0.1667, 0.1274], ["N", 0.3333, 0.5, 0.1274], ["N", 0.5, 0.8333, 0.1274], ["N", 0.5, 0.3333, 0.1274], ["N", 0.6667, 0.6667, 0.1274], ["N", 0.8333, 1.0, 0.1274], ["N", 0.6667, 0.1667, 0.1274], ["N", 0.8333, 0.5, 0.1274], ["N", 0.0, 0.8333, 0.1274], ["N", 1.0, 0.3333, 0.1274], ["Ga", 0.1667, 0.6667, 0.1701], ["Ga", 0.3333, 1.0, 0.1701], ["Ga", 0.1667, 0.1667, 0.1701], ["Ga", 0.3333, 0.5, 0.1701], ["Ga", 0.5, 0.8333, 0.1701], ["Ga", 0.5, 0.3333, 0.1701], ["Ga", 0.6667, 0.6667, 0.1701], ["Ga", 0.8333, 1.0, 0.1701], ["Ga", 0.6667, 0.1667, 0.1701], ["Ga", 0.8333, 0.5, 0.1701], ["Ga", 0.0, 0.8333, 0.1701], ["Ga", 1.0, 0.3333, 0.1701], ["N", 0.0, 0.5, 0.184], ["N", 0.1667, 0.8333, 0.184], ["N", 0.0, 0.0, 0.184], ["N", 0.1667, 0.3333, 0.184], ["N", 0.3333, 0.6667, 0.184], ["N", 0.3333, 0.1667, 0.184], ["N", 0.5, 0.5, 0.184], ["N", 0.6667, 0.8333, 0.184], ["N", 0.5, 0.0, 0.184], ["N", 0.6667, 0.3333, 0.184], ["N", 0.8333, 0.6667, 0.184], ["N", 0.8333, 0.1667, 0.184], ["Ga", 0.0, 0.5, 0.2268], ["Ga", 0.1667, 0.8333, 0.2268], ["Ga", 0.0, 0.0, 0.2268], ["Ga", 0.1667, 0.3333, 0.2268], ["Ga", 0.3333, 0.6667, 0.2268], ["Ga", 0.3333, 0.1667, 0.2268], ["Ga", 0.5, 0.5, 0.2268], ["Ga", 0.6667, 0.8333, 0.2268], ["Ga", 0.5, 0.0, 0.2268], ["Ga", 0.6667, 0.3333, 0.2268], ["Ga", 0.8333, 0.6667, 0.2268], ["Ga", 0.8333, 0.1667, 0.2268], ["N", 0.1667, 0.6667, 0.2407], ["N", 0.3333, 1.0, 0.2407], ["N", 0.1667, 0.1667, 0.2407], ["N", 0.3333, 0.5, 0.2407], ["N", 0.5, 0.8333, 0.2407], ["N", 0.5, 0.3333, 0.2407], ["N", 0.6667, 0.6667, 0.2407], ["N", 0.8333, 1.0, 0.2407], ["N", 0.6667, 0.1667, 0.2407], ["N", 0.8333, 0.5, 0.2407], ["N", 0.0, 0.8333, 0.2407], ["N", 1.0, 0.3333, 0.2407], ["H", 0.3333, 1.0, 0.263], ["H", 0.1667, 0.1667, 0.263], ["H", 0.3333, 0.5, 0.263], ["H", 0.5, 0.8333, 0.263], ["H", 0.6667, 0.6667, 0.263], ["H", 0.6667, 0.1667, 0.263], ["H", 0.8333, 0.5, 0.263], ["H", 0.0, 0.8333, 0.263], ["H", 1.0, 0.3333, 0.263], ["O", 0.3463, 0.003, 0.6997], ["O", 0.5932, 0.6145, 0.7623], ["O", 0.5817, 0.4805, 0.7066], ["O", 0.6179, 0.2511, 0.7054], ["O", 0.1458, 0.8166, 0.9622], ["Al", 0.6804, 0.5124, 0.6727], ["O", 0.5012, 0.1269, 0.919], ["O", 0.2517, 0.8083, 0.7519], ["O", 0.2388, 0.7101, 0.6977], ["O", 0.6132, 0.4667, 0.9044], ["O", 0.8507, 0.7095, 0.9614], ["Al", 0.9215, 0.2179, 0.7772], ["N", 0.3206, 0.1593, 0.6596], ["O", 0.7954, 0.2166, 0.9117], ["Al", 0.5692, 0.0856, 0.8374], ["O", 0.9785, 0.1316, 0.7487], ["Zr", 0.8119, 0.0003, 0.6675], ["Al", 0.963, 0.7766, 0.8265], ["Al", 0.6807, 0.8211, 0.8972], ["O", 0.0617, 0.2716, 0.908], ["Al", 0.4882, 0.1479, 0.6776], ["O", 0.7382, 0.4651, 0.7613], ["O", 0.3829, 0.4889, 0.8109], ["O", 0.6197, 0.7716, 0.9599], ["O", 0.767, 0.947, 0.8698], ["O", 0.2983, 0.4264, 0.6963], ["O", 0.8165, 0.9385, 0.7064], ["O", 0.8253, 0.6692, 0.6528], ["Al", 0.1391, 0.4046, 0.8814], ["Zr", 0.7645, 0.936, 0.8243], ["O", 0.7677, 0.738, 0.9103], ["O", 0.9764, 0.0067, 0.6513], ["Zr", 0.4702, 0.5691, 0.7281], ["Al", 0.4634, 0.4789, 0.8851], ["O", 0.2618, 0.1543, 0.7985], ["Zr", 0.7663, 0.5699, 0.8707], ["Al", 0.0136, 0.8441, 0.9432], ["O", 0.5388, 0.2205, 0.8317], ["O", 0.6537, 0.8336, 0.6479], ["Al", 0.8734, 0.34, 0.8405], ["O", 0.3272, 0.2014, 0.9598], ["O", 0.0205, 0.4759, 0.9555], ["O", 0.5142, 0.9261, 0.7347], ["Al", 0.5055, 0.8338, 0.9423], ["Zr", 0.1636, 0.1748, 0.9317], ["O", 0.5597, 0.4974, 0.9597], ["O", 0.6488, 0.289, 0.9602], ["O", 0.8302, 0.4416, 0.863], ["O", 0.8236, 0.1807, 0.9624], ["Zr", 0.1471, 0.3248, 0.7333], ["Al", 0.4454, 0.1929, 0.8001], ["Al", 0.9749, 0.7092, 0.6751], ["Al", 0.352, 0.6682, 0.8845], ["Al", 0.6641, 0.1476, 0.9417], ["O", 0.0249, 0.5921, 0.7609], ["Al", 0.113, 0.991, 0.7962], ["O", 0.1739, 0.5627, 0.8999], ["O", 0.9519, 0.9317, 0.816], ["O", 0.1674, 0.3346, 0.6506], ["Al", 0.4091, 0.9778, 0.8956], ["O", 0.9561, 0.7695, 0.8641], ["N", 0.9196, 0.3732, 0.8023], ["Al", 0.1102, 0.4458, 0.8098], ["O", 0.3495, 0.3486, 0.7471], ["O", 0.5774, 0.52, 0.8538], ["O", 0.2622, 0.9348, 0.8753], ["Al", 0.2095, 0.6322, 0.7618], ["O", 0.0466, 0.8634, 0.6982], ["N", 0.2458, 0.6371, 0.801], ["O", 0.3461, 0.3127, 0.9082], ["O", 0.649, 0.9417, 0.9167], ["Al", 0.9621, 0.2927, 0.9385], ["Al", 0.2948, 0.8142, 0.8184], ["Al", 0.6875, 0.663, 0.9444], ["N", 0.0182, 0.3772, 0.7066], ["O", 0.3708, 0.812, 0.9125], ["Al", 0.348, 0.862, 0.7183], ["O", 0.802, 0.627, 0.8217], ["Zr", 0.5653, 0.3507, 0.7419], ["O", 0.5296, 0.7146, 0.6995], ["O", 0.5429, 0.5374, 0.6519], ["O", 0.498, 0.1619, 0.7648], ["Al", 0.7218, 0.0766, 0.885], ["O", 0.4937, 0.3646, 0.7892], ["N", 0.6015, 0.7531, 0.8176], ["O", 0.7759, 0.0541, 0.79], ["O", 0.7607, 0.1557, 0.8465], ["O", 0.0099, 0.4998, 0.6543], ["N", 0.4734, 0.9644, 0.8068], ["Zr", 0.9933, 0.9878, 0.7251], ["O", 0.8274, 0.1868, 0.6553], ["Zr", 0.1835, 0.5278, 0.6802], ["O", 0.0542, 0.3838, 0.8482], ["Al", 0.0951, 0.8621, 0.8879], ["O", 0.3574, 0.7376, 0.8496], ["Al", 0.0936, 0.7753, 0.768], ["O", 0.5457, 0.0139, 0.8724], ["O", 0.0298, 0.9982, 0.9616], ["Al", 0.5159, 0.6775, 0.6634], ["Zr", 0.1623, 0.6653, 0.9358], ["O", 0.3544, 0.6451, 0.6495], ["O", 0.8002, 0.2492, 0.7543], ["O", 0.5175, 0.0447, 0.6531], ["O", 0.5417, 0.9893, 0.9622], ["Al", 0.2447, 0.2692, 0.6746], ["Al", 0.3069, 0.3391, 0.7869], ["O", 0.0499, 0.908, 0.7608], ["Zr", 0.8444, 0.355, 0.6863], ["O", 0.5087, 0.6699, 0.8982], ["Al", 0.8674, 0.426, 0.7694], ["O", 0.0387, 0.7302, 0.9153], ["O", 0.3148, 0.4847, 0.8715], ["Zr", 0.6064, 0.5676, 0.8049], ["O", 0.1308, 0.823, 0.6521], ["O", 0.1401, 0.1585, 0.7043], ["O", 0.086, 0.981, 0.9122], ["O", 0.1074, 0.283, 0.9606], ["N", 0.1264, 0.3292, 0.7823], ["O", 0.3399, 0.6984, 0.9604], ["Al", 0.2046, 0.9724, 0.6765], ["O", 0.6662, 0.3593, 0.6541], ["Al", 0.4052, 0.6544, 0.8203], ["Zr", 0.5065, 0.309, 0.9331], ["Zr", 0.5962, 0.0466, 0.7676], ["O", 0.2776, 0.552, 0.7406], ["O", 0.8564, 0.5447, 0.6932], ["N", 0.1325, 0.8341, 0.8078]]}, "definitions": "The barrier for holes is the channel's valence edge less the insulator's, and that for electrons is the insulator's conduction edge less the channel's. By our own rule, the glass's valence edge passes over one filled level for every 20 anions, which in oxides usually puts it 0.2 to 0.7 eV under the highest, and with nitrogen can put it further. Its conduction edge passes over up to as many empty levels that are spread over fewer than ten atoms.", "run_times": ["r²SCAN and HSE06 on the channel's crystal (4 atoms): 11 s on 16 vCPUs (Intel Xeon).", "melt, quench and vibrations of the glass with PET-MAD, 6 runs (113 atoms): 2,261 to 6,283 s each on 4 vCPUs (AMD EPYC).", "r²SCAN relaxation of the glass in the DFT code, 6 runs (113 atoms): 131 to 214 s each on 16 vCPUs (AMD EPYC, Intel Xeon).", "levels of the glass in the DFT code, once with HSE06 and twice with dielectric-dependent PBE0, 6 runs (113 atoms): 205 to 274 s each on 16 vCPUs (Intel Xeon).", "melt and quench of the insulator on the channel with PET-MAD, 10 runs (295 atoms): 807 to 1,757 s each on 16 vCPUs (AMD EPYC, Intel Xeon).", "r²SCAN relaxation of the stack in the DFT code, 10 runs (385 atoms): 275 to 1,203 s each on 16 vCPUs (AMD EPYC, Intel Xeon)."]}